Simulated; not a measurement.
{"film": "amorphous Si₃N₄", "guest": "W", "charge": "+1", "method": "Plane-wave PAW DFT in our DFT code, at Γ, in fixed periodic cells with one added atom of the guest. Many starts were proposed by a learned potential, and r²SCAN found every structure here, with a cutoff of 330 eV, coarse grids and a held total spin. Energies are single points at those structures, with a free spin and the program's search for lower electronic states, in r²SCAN, r²SCAN+rVV10 and PBEsol at 570 eV, and in HSE06 and DD-PBE0 at 510 eV. (The cutoffs are smooth, and the program's warnings quote their upper ends, 10% higher.) Another method may prefer another site, spin or path than r²SCAN's. DD-PBE0 is PBE0 with 1/ε∞ of exact exchange, here 0.24. A full shell with a wide gap was tested for a magnetic state only in r²SCAN. There is no spin–orbit coupling, and no thermal or zero-point term. A cell's highest filled and lowest empty Kohn–Sham levels are given where they lie at the guest, shifted for its images, which can put them outside the gap.", "cells": "The film is modelled by 6 periodic cells, with no surface, which were chosen from 32 for a low energy, a wide gap and few dangling bonds. First learned NEP potentials quenched them from the melt at a median rate of about 20 K/ps and a chosen density, with springs against gas molecules, and the learned PET-MAD-S 1.6 annealed those. r²SCAN, in an earlier build of our DFT code, then aged each by keeping whichever of over 100 local disturbances lowered it, and r²SCAN+rVV10 relaxed it to zero stress. This record uses 4 of them.", "check_against_measurements": "This film and charge haven't been checked. In the method's main check, which it missed, singly charged ions' barriers in SiO₂ and As₂Se₃ were about a quarter too low. Six looser comparisons were from 56% too low to 31% too high, and four disputed or doubtful measurements were missed by factors of 2 to 9.", "known_errors": "Cells' barriers scatter by a median 21% of their mean. A missed chain leaves a barrier too high, and a missed site too low. Searched twice as hard from another seed, 11 barriers under 2.8 eV moved by a mean of 7% (37% at worst). Higher ones are usually too high: 11 moved by a mean of 12% (39% at worst), mostly downwards. The RPA, at r²SCAN's structures, differed from 113 full shells' barriers by a mean of 4%, and VASP's r²SCAN from 14 barriers by 1%. In cells four times as large, 9 barriers at charge +1 moved by a mean of 1.4%, and 3 other saddles weren't found again. Real films have rarer and deeper traps, and other defects, than a few small cells do.", "film_alone": {"atoms_in_a_cell": {"N": 64, "Si": 48}, "density_g_per_cm3": 3.08, "r²SCAN_permittivity_at_Γ_as_a_median_of_three_cells": {"static": 8.44, "optical": 4.11}, "gap_at_Γ_eV": {"r²SCAN": 3.44, "r²SCAN+rVV10": 3.4, "PBEsol": 2.91, "HSE06": 4.31, "DD-PBE0": 4.98}, "flaws_summed_over_these_cells": {"N with 4 bonds": 14, "N with 2 bonds": 8, "Si with 5 bonds": 6}}, "definitions": "A cell's barrier is the highest top on the lowest chain of hops found that takes the guest from its lowest site to a site at least 10 Å away, and counts from the lowest site. The search, in r²SCAN, pulled the guest from the low sites in many directions, ran elastic bands between some of them, converged the saddles that mattered, and relaxed to both sides of each. The other methods were run only at the first site and r²SCAN's one or two highest tops, so they can miss their own highest. It's that atom's own barrier, with no field and no other defect. The charge is the whole cell's, and the barrier has no correction for its images. The film's strain energy is that of its atoms as they stand, with the guest taken away, over the untouched film. Its lasting change compares the last site with the first, each emptied and relaxed. Two of the film's atoms count as bonded up to 0.33 Å over their covalent radii's sum, unless both are Si, Ge, B or P and they share two or more N, O or C neighbours. A bond is listed as broken or made only if their distance also changes by over 0.5 Å, and a metal's contacts with metals, Si or Ge aren't listed.", "this_charge's_mean_energy_over_the_stablest_at_mid-gap_eV": {"r²SCAN": 0.32, "HSE06": 0.28}, "methods_spread_percent_of_r²SCAN's": 6, "methods_agree_on_the_cells'_order": false, "by_cell": {"cell 1": {"search": "10 paths that a learned potential proposed, 860 pulls (359 of them drawing together atoms of the film that had lost a bond) and 24 bands met 397 sites and 64 converged saddles, in 32,214 force calls, of which the last 7,695 gained little or nothing.", "r²SCAN": {"lowest_site": {"film's_bonds_changed": {"broken": {"Si–N": 9}, "made": {"Si–N": 7, "Si–Si": 1}}, "neighbours_Å": "N 2.01, N 2.10, N 2.18, N 2.21, N 2.35, Si 2.36, N 2.44", "cell's_moment_μB": 1.0, "guest's_Hirshfeld_moment_μB": 0.73, "highest_filled_level": {"over_the_film's_valence_edge_eV": 0.81, "share_on_the_guest": 0.51}, "lowest_empty_level": {"over_the_film's_valence_edge_eV": 1.96, "share_on_the_guest": 0.56}, "film's_strain_energy_eV": 7.81, "atoms_within_3.6_Å_of_the_guest_xyz": "N 0.57 0.92 1.70; N 1.97 -0.69 0.17; N -1.36 0.68 -1.56; N -1.75 -0.50 1.26; N -0.23 -1.63 -1.68; Si 0.86 2.08 -0.72; N 1.35 0.83 -1.85; Si 2.62 -0.26 -1.36; Si -0.98 -0.48 -2.78; Si 2.26 1.56 1.64; Si -3.01 0.60 0.98; Si -0.78 -3.03 -0.85; Si -0.57 1.90 2.57; N -0.70 -3.06 0.86; N -2.04 2.28 1.29; N 2.38 2.36 0.08; Si -1.95 -2.16 1.68; Si 3.06 -1.16 1.39; Si -3.01 0.45 -1.86; N -0.12 3.50 -0.76"}, "highest_top": {"distance_from_the_lowest_site_Å": 9.1, "film's_bonds_changed_since_then": {"broken": {"Si–N": 4, "Si–Si": 1}, "made": {"Si–N": 5}}, "neighbours_Å": "N 1.92, N 2.11, N 2.16, N 2.17, N 2.25, Si 2.41", "guest's_Bader_charge_e": 1.41, "cell's_moment_μB": 1.0, "guest's_Hirshfeld_moment_μB": 1.25, "highest_filled_level": {"over_the_film's_valence_edge_eV": 0.16, "share_on_the_guest": 0.31}, "lowest_empty_level": {"over_the_film's_valence_edge_eV": 1.19, "share_on_the_guest": 0.22}, "film's_strain_energy_eV": 5.78, "atoms_within_3.6_Å_of_the_guest_xyz": "N 0.27 -1.00 -1.61; N 0.62 -1.90 0.67; N -0.47 1.56 -1.41; N 0.81 1.71 1.05; N -1.10 -0.15 1.96; Si -1.06 -1.80 1.21; Si -0.45 0.17 -2.58; Si 0.29 0.76 2.52; Si 0.00 2.73 -0.13; Si 0.59 -2.58 -1.06; N -2.06 -0.24 -2.29; N 1.55 -0.44 2.86; Si 1.67 -2.04 2.05; N -1.67 3.02 0.23; N -2.50 -2.37 0.53; Si -1.99 2.52 -1.38; Si 2.44 2.03 1.54"}, "hops": [{"top_eV": 2.44, "neighbours_at_the_top_Å": "N 2.00, N 2.04, N 2.13, N 2.24, N 2.34, N 2.80", "next_site_eV": 1.37, "neighbours_there_Å": "N 1.79, N 2.02, Si 2.36, N 2.43, Si 2.51, N 2.73", "guest_moves_Å": 1.3, "film's_largest_move_Å": 1.8, "lesser_sites_passed": 4}, {"top_eV": 2.72, "top_is": "the highest point of a pull or a band, as no saddle converged", "neighbours_at_the_top_Å": "N 2.07, N 2.11, N 2.31, Si 2.37, N 2.70, N 2.87", "next_site_eV": 0.89, "neighbours_there_Å": "N 1.91, N 2.10, N 2.25, Si 2.33, N 2.65", "guest_moves_Å": 2.0, "film's_largest_move_Å": 2.0, "lesser_sites_passed": 2}, {"top_eV": 4.07, "neighbours_at_the_top_Å": "N 2.13, N 2.24, Si 2.33, N 2.64, N 2.67", "next_site_eV": 2.07, "neighbours_there_Å": "N 2.15, N 2.23, N 2.23, N 2.23, Si 2.24, N 2.25", "guest_moves_Å": 3.6, "film's_largest_move_Å": 1.6, "lesser_sites_passed": 4}, {"top_eV": 4.11, "neighbours_at_the_top_Å": "N 2.02, N 2.08, N 2.14, Si 2.37, Si 2.38, N 2.68", "next_site_eV": 3.11, "neighbours_there_Å": "N 1.91, N 2.15, N 2.26, Si 2.40, N 2.61", "guest_moves_Å": 2.0, "film's_largest_move_Å": 0.8, "lesser_sites_passed": 1}, {"top_eV": 4.68, "top_is": "the highest point of a pull or a band, as no saddle converged", "neighbours_at_the_top_Å": "N 2.09, N 2.21, Si 2.34, N 2.34, N 2.39, Si 2.54, N 2.86", "next_site_eV": 3.27, "neighbours_there_Å": "N 2.24, N 2.31, Si 2.38, N 2.38, N 2.39, Si 2.40, N 2.42", "guest_moves_Å": 1.5, "film's_largest_move_Å": 1.3, "lesser_sites_passed": 2}, {"top_is": "the highest point of a pull or a band, as no saddle converged", "neighbours_at_the_top_Å": "N 1.92, N 2.11, N 2.16, N 2.17, N 2.25, Si 2.41", "next_site_eV": 3.41, "neighbours_there_Å": "N 2.15, N 2.16, N 2.21, N 2.28, Si 2.35, Si 2.42, N 2.73", "guest_moves_Å": 3.5, "film's_largest_move_Å": 0.9, "lesser_sites_passed": 6}], "film's_bonds_changed_at_the_end": {"broken": {"Si–N": 5, "Si–Si": 1}, "made": {"Si–N": 7}}, "lasting_change_in_the_film_eV": 0.76}}, "cell 2": {"search": "12 paths that a learned potential proposed, 616 pulls (244 of them drawing together atoms of the film that had lost a bond) and 15 bands met 229 sites and 67 converged saddles, in 19,837 force calls, of which the last 7,427 gained little or nothing.", "r²SCAN": {"lowest_site": {"film's_bonds_changed": {"broken": {"Si–N": 3}, "made": {"Si–N": 1}}, "neighbours_Å": "N 1.95, N 2.11, N 2.18, N 2.29, Si 2.30, Si 2.65", "guest's_Bader_charge_e": 0.92, "cell's_moment_μB": 1.0, "guest's_Hirshfeld_moment_μB": 0.7, "highest_filled_level": {"over_the_film's_valence_edge_eV": 0.76, "share_on_the_guest": 0.4}, "lowest_empty_level": {"over_the_film's_valence_edge_eV": 2.09, "share_on_the_guest": 0.52}, "film's_strain_energy_eV": 6.21, "atoms_within_3.6_Å_of_the_guest_xyz": "N -0.08 -1.74 -0.88; N -1.83 0.70 -0.79; N 0.74 2.05 0.04; N 1.79 -0.35 1.39; Si -1.76 -0.87 1.20; Si 0.56 -1.51 2.10; Si 0.30 -1.32 -2.46; N -0.52 0.12 -3.03; Si -0.78 -3.02 -0.05; Si -0.31 2.88 1.21; N 2.00 -1.19 -2.11; Si 1.98 1.32 2.15; N -1.07 -1.16 2.82; Si 1.67 2.40 -1.40; Si -1.88 1.04 -2.43; Si -2.94 1.35 0.34; N -2.28 -2.37 0.43; N 0.41 2.05 2.61; N -2.01 2.62 0.97; N -3.13 0.06 1.45; N 1.81 1.34 -2.77"}, "highest_top": {"distance_from_the_lowest_site_Å": 3.8, "film's_bonds_changed_since_then": {"broken": {"Si–N": 4}, "made": {"Si–N": 4}}, "neighbours_Å": "N 1.93, N 2.25, Si 2.25, N 2.33, N 2.34, N 2.66, Si 2.91", "guest's_Bader_charge_e": 1.13, "cell's_moment_μB": 1.0, "guest's_Hirshfeld_moment_μB": 0.89, "highest_filled_level": {"over_the_film's_valence_edge_eV": 0.92, "share_on_the_guest": 0.41}, "lowest_empty_level": {"over_the_film's_valence_edge_eV": 2.0, "share_on_the_guest": 0.52}, "film's_strain_energy_eV": 7.82, "atoms_within_3.6_Å_of_the_guest_xyz": "N -0.98 1.15 1.20; N 0.55 -1.87 -1.11; Si -1.09 -1.43 -1.35; N 1.99 1.14 -0.39; N -2.12 -0.99 0.14; N 0.44 -1.70 1.99; Si -2.57 0.48 0.97; Si -2.00 1.43 -1.56; N 1.17 0.05 -2.87; Si 1.74 -1.46 -2.21; Si 2.12 1.32 -2.21; Si 3.35 -0.15 -0.10; Si 1.87 2.80 0.37; Si -0.75 2.64 1.98; N -1.03 2.82 -1.83; N -3.24 1.40 -0.31; Si 1.89 -2.55 1.65; Si 0.19 -0.86 3.48"}, "hops": [{"top_eV": 3.24, "neighbours_at_the_top_Å": "N 1.80, N 2.23, N 2.32, Si 2.33, N 2.40, N 2.58, Si 2.62", "next_site_eV": 0.81, "neighbours_there_Å": "N 2.03, N 2.20, N 2.27, N 2.27, Si 2.28, N 2.48, Si 2.54, N 2.79", "guest_moves_Å": 4.1, "film's_largest_move_Å": 1.1, "lesser_sites_passed": 4}, {"top_eV": 4.43, "neighbours_at_the_top_Å": "N 1.93, N 2.25, Si 2.25, N 2.33, N 2.34, N 2.66, Si 2.91", "next_site_eV": 1.81, "neighbours_there_Å": "N 1.84, N 2.03, N 2.09, N 2.25, Si 2.63", "guest_moves_Å": 2.2, "film's_largest_move_Å": 2.5, "lesser_sites_passed": 2}, {"top_eV": 3.63, "neighbours_at_the_top_Å": "N 1.80, N 2.01, N 2.22, Si 2.53, N 2.64", "next_site_eV": 0.98, "neighbours_there_Å": "N 2.01, N 2.04, N 2.10, N 2.27, Si 2.44, N 2.48, N 2.79", "guest_moves_Å": 1.6, "film's_largest_move_Å": 1.2, "lesser_sites_passed": 1}, {"top_eV": 3.57, "neighbours_at_the_top_Å": "N 1.87, N 2.27, N 2.34, N 2.35, Si 2.54, N 2.68, Si 2.87", "next_site_eV": 0.98, "neighbours_there_Å": "N 2.02, N 2.06, N 2.10, Si 2.33, N 2.54, N 2.56, Si 2.74", "guest_moves_Å": 4.1, "film's_largest_move_Å": 1.7, "lesser_sites_passed": 12}, {"top_eV": 4.4, "neighbours_at_the_top_Å": "N 2.19, N 2.22, N 2.25, N 2.31, N 2.40, Si 2.42, N 2.42, Si 2.50, Si 2.51", "next_site_eV": 2.34, "neighbours_there_Å": "N 2.09, N 2.15, Si 2.24, N 2.29, N 2.31, N 2.33, Si 2.35, N 2.44", "guest_moves_Å": 2.3, "film's_largest_move_Å": 1.1, "lesser_sites_passed": 3}, {"top_eV": 4.09, "top_is": "the highest point of a pull or a band, as no saddle converged", "neighbours_at_the_top_Å": "N 2.16, N 2.21, N 2.22, N 2.39, Si 2.43, N 2.87", "next_site_eV": 2.91, "neighbours_there_Å": "N 1.87, N 2.14, N 2.20, N 2.28, Si 2.43, N 2.55, Si 2.56", "guest_moves_Å": 6.9, "film's_largest_move_Å": 1.2, "lesser_sites_passed": 7}], "film's_bonds_changed_at_the_end": {"broken": {"Si–N": 3}, "made": {"Si–N": 4}}, "lasting_change_in_the_film_eV": 0.74}}, "cell 3": {"search": "13 paths that a learned potential proposed, 254 pulls and 18 bands met 172 sites and 56 converged saddles, in 12,607 force calls, of which the last 5,159 gained little or nothing.", "r²SCAN": {"lowest_site": {"film's_bonds_changed": "none", "neighbours_Å": "N 2.08, N 2.18, N 2.21, Si 2.50, N 2.52, N 2.80", "guest's_Bader_charge_e": 1.06, "cell's_moment_μB": 1.0, "guest's_Hirshfeld_moment_μB": 0.73, "highest_filled_level": {"over_the_film's_valence_edge_eV": 0.6, "share_on_the_guest": 0.56}, "lowest_empty_level": {"over_the_film's_valence_edge_eV": 2.05, "share_on_the_guest": 0.48}, "film's_strain_energy_eV": 3.23, "atoms_within_3.6_Å_of_the_guest_xyz": "N 1.30 -0.73 1.45; N -2.13 -0.44 0.16; N -0.89 0.16 -2.01; Si 0.50 1.46 -1.97; N 1.30 -1.37 -1.67; Si -1.66 -2.04 -0.02; Si 0.04 -0.96 2.56; Si -0.27 -1.40 -2.36; N -0.84 0.54 2.62; N -0.71 -2.43 1.69; N -1.14 -2.61 -1.58; Si -3.38 0.67 -0.06; N 1.92 2.32 -1.72; Si -2.00 1.24 -2.65"}, "highest_top": {"distance_from_the_lowest_site_Å": 9.9, "film's_bonds_changed_since_then": {"broken": {"Si–N": 2}, "made": {"Si–N": 1}}, "neighbours_Å": "N 1.98, N 2.18, N 2.23, N 2.29, Si 2.35, N 2.61, Si 2.66", "guest's_Bader_charge_e": 0.98, "cell's_moment_μB": 1.0, "guest's_Hirshfeld_moment_μB": 0.73, "highest_filled_level": {"over_the_film's_valence_edge_eV": 0.59, "share_on_the_guest": 0.57}, "lowest_empty_level": {"over_the_film's_valence_edge_eV": 1.82, "share_on_the_guest": 0.51}, "film's_strain_energy_eV": 5.4, "atoms_within_3.6_Å_of_the_guest_xyz": "N 1.09 -1.53 0.61; N -0.11 1.83 1.18; N -1.22 -1.73 -0.71; N -0.81 1.58 -1.44; Si -1.12 -0.21 -2.06; N -2.55 0.39 0.40; Si 2.39 -0.57 -1.01; Si -1.43 2.31 0.03; Si 1.46 -0.86 2.13; Si 0.03 -2.78 -0.03; N -0.02 -0.44 2.95; Si -2.73 -1.30 0.08; Si -0.30 1.26 2.88; N 0.10 -0.73 -3.12; N 2.68 0.34 2.16; Si 0.20 2.67 -2.30; Si 0.70 3.47 0.58"}, "hops": [{"top_eV": 2.84, "neighbours_at_the_top_Å": "N 2.06, N 2.08, N 2.18, Si 2.25, Si 2.45, N 2.54, N 2.79", "next_site_eV": 2.58, "neighbours_there_Å": "N 1.92, N 2.03, Si 2.28, N 2.34, Si 2.36, N 2.48", "guest_moves_Å": 1.8, "film's_largest_move_Å": 0.8, "lesser_sites_passed": 1}, {"top_eV": 3.33, "neighbours_at_the_top_Å": "N 1.92, N 2.04, Si 2.28, Si 2.30, N 2.32, N 2.58, N 2.84", "next_site_eV": 2.58, "neighbours_there_Å": "N 1.87, N 2.03, N 2.22, Si 2.31, Si 2.36, N 2.49, Si 2.75", "guest_moves_Å": 1.8, "film's_largest_move_Å": 0.8, "lesser_sites_passed": 1}, {"top_eV": 3.3, "neighbours_at_the_top_Å": "N 1.75, N 2.11, Si 2.36, Si 2.36, N 2.56, N 2.77, Si 2.86", "next_site_eV": 1.37, "neighbours_there_Å": "N 2.08, N 2.10, N 2.23, N 2.29, N 2.41, Si 2.50", "guest_moves_Å": 1.9, "film's_largest_move_Å": 0.9, "lesser_sites_passed": 2}, {"top_eV": 4.4, "neighbours_at_the_top_Å": "N 2.13, Si 2.38, N 2.43, N 2.48, N 2.49, N 2.59, Si 2.60", "next_site_eV": 2.5, "neighbours_there_Å": "N 2.23, N 2.29, N 2.29, N 2.37, N 2.42, Si 2.44, N 2.46, Si 2.47", "guest_moves_Å": 3.9, "film's_largest_move_Å": 0.4, "lesser_sites_passed": 2}, {"top_eV": 3.0, "neighbours_at_the_top_Å": "N 1.89, N 2.18, Si 2.38, N 2.55, Si 2.57, N 2.63, N 2.66, N 2.85", "next_site_eV": 1.88, "neighbours_there_Å": "N 2.11, N 2.25, N 2.31, Si 2.35, N 2.36, N 2.53, N 2.57, Si 2.57", "guest_moves_Å": 0.4, "film's_largest_move_Å": 1.2, "lesser_sites_passed": 1}, {"top_eV": 4.65, "neighbours_at_the_top_Å": "N 1.98, N 2.18, N 2.23, N 2.29, Si 2.35, N 2.61, Si 2.66", "next_site_eV": 3.65, "neighbours_there_Å": "N 2.11, N 2.12, Si 2.27, N 2.30, N 2.37, N 2.37, N 2.49, Si 2.63", "guest_moves_Å": 2.5, "film's_largest_move_Å": 0.9, "lesser_sites_passed": 4}], "film's_bonds_changed_at_the_end": {"broken": {"Si–N": 2}, "made": {"Si–N": 1}}, "lasting_change_in_the_film_eV": 0.0}}, "cell 4": {"search": "10 paths that a learned potential proposed, 311 pulls (98 of them drawing together atoms of the film that had lost a bond) and 15 bands met 186 sites and 26 converged saddles, in 13,687 force calls, of which the last 7,217 gained little or nothing.", "r²SCAN": {"lowest_site": {"film's_bonds_changed": {"broken": {"Si–N": 2}, "made": {"Si–N": 1}}, "neighbours_Å": "N 2.03, N 2.27, N 2.33, N 2.37, Si 2.38, N 2.46", "guest's_Bader_charge_e": 1.22, "cell's_moment_μB": 3.0, "guest's_Hirshfeld_moment_μB": 2.14, "highest_filled_level": {"over_the_film's_valence_edge_eV": 1.08, "share_on_the_guest": 0.52}, "lowest_empty_level": {"over_the_film's_valence_edge_eV": 2.15, "share_on_the_guest": 0.54}, "film's_strain_energy_eV": 3.0, "atoms_within_3.6_Å_of_the_guest_xyz": "N 0.07 -1.08 1.71; N 1.78 1.41 0.15; N 0.98 -2.02 -0.60; N 0.20 1.28 -1.99; Si -2.15 1.01 -0.08; N -1.24 1.63 1.35; Si 0.31 -2.57 0.95; Si 0.99 2.55 -0.97; Si 1.20 0.14 -2.93; Si 0.92 -0.52 3.07; Si 2.18 1.88 1.75; Si 0.27 -2.64 -2.10; N -2.23 2.29 -1.22; Si -1.73 0.91 2.90; N 2.35 0.42 2.62; N 2.78 0.15 -2.19; Si -1.33 1.97 -2.66; Si -0.39 3.25 1.44; Si 3.12 1.39 -1.08"}, "highest_top": {"distance_from_the_lowest_site_Å": 4.3, "film's_bonds_changed_since_then": {"broken": {"Si–N": 2}, "made": {"Si–N": 2}}, "neighbours_Å": "N 1.96, N 2.15, N 2.16, Si 2.31, N 2.34", "guest's_Bader_charge_e": 1.08, "cell's_moment_μB": 3.0, "guest's_Hirshfeld_moment_μB": 2.14, "highest_filled_level": {"over_the_film's_valence_edge_eV": 1.11, "share_on_the_guest": 0.54}, "lowest_empty_level": {"over_the_film's_valence_edge_eV": 2.27, "share_on_the_guest": 0.49}, "film's_strain_energy_eV": 6.31, "atoms_within_3.6_Å_of_the_guest_xyz": "N 0.42 1.83 -0.56; N 0.47 -1.83 -1.03; N -1.00 -1.41 1.29; Si -0.23 0.94 2.10; N -1.33 0.26 -1.91; Si -0.17 -2.55 0.45; Si -0.87 1.90 -1.69; Si -0.31 -1.02 -2.48; N 1.36 0.78 2.80; N -1.00 2.42 1.97; N 0.92 -0.15 -3.29; Si 1.43 3.11 -0.20; Si 2.13 -2.54 -1.12; N -2.09 2.71 -0.81; Si -1.50 -1.29 2.92"}, "hops": [{"top_eV": 3.16, "neighbours_at_the_top_Å": "N 2.08, N 2.30, N 2.37, N 2.38, Si 2.52, N 2.67", "next_site_eV": 2.07, "neighbours_there_Å": "N 2.09, N 2.33, N 2.40, Si 2.42, N 2.45, N 2.70, Si 2.75", "guest_moves_Å": 2.5, "film's_largest_move_Å": 1.2, "lesser_sites_passed": 2}, {"top_eV": 6.09, "neighbours_at_the_top_Å": "N 1.96, N 2.15, N 2.16, Si 2.31, N 2.34", "next_site_eV": 2.15, "neighbours_there_Å": "N 2.10, N 2.12, N 2.22, N 2.23, Si 2.44", "guest_moves_Å": 4.5, "film's_largest_move_Å": 1.0, "lesser_sites_passed": 3}, {"top_eV": 6.08, "neighbours_at_the_top_Å": "N 2.09, N 2.10, N 2.34, Si 2.44, N 2.69, Si 3.16", "next_site_eV": 3.78, "neighbours_there_Å": "N 2.09, N 2.13, N 2.30, Si 2.43, N 2.77, N 2.93, Si 3.12", "guest_moves_Å": 1.2, "film's_largest_move_Å": 2.1, "lesser_sites_passed": 1}, {"top_eV": 5.73, "neighbours_at_the_top_Å": "N 2.03, N 2.10, N 2.27, Si 2.40, Si 2.50, N 2.67", "next_site_eV": 1.56, "neighbours_there_Å": "N 1.99, N 2.14, N 2.15, Si 2.47, N 2.48, N 2.50, Si 2.56", "guest_moves_Å": 4.4, "film's_largest_move_Å": 1.2, "lesser_sites_passed": 4}, {"top_eV": 5.17, "neighbours_at_the_top_Å": "N 2.10, N 2.17, N 2.19, N 2.24, Si 2.35, N 2.38, Si 2.49, Si 2.61", "next_site_eV": 2.96, "neighbours_there_Å": "N 2.05, N 2.22, N 2.25, N 2.27, Si 2.48, Si 2.62, N 2.86", "guest_moves_Å": 3.2, "film's_largest_move_Å": 2.2, "lesser_sites_passed": 2}, {"top_eV": 4.58, "top_is": "the highest point of a pull or a band, as no saddle converged", "neighbours_at_the_top_Å": "N 1.98, N 2.13, N 2.58, N 2.61, N 2.90", "next_site_eV": 3.08, "neighbours_there_Å": "N 2.02, N 2.16, N 2.18, N 2.41, Si 2.59", "guest_moves_Å": 1.1, "film's_largest_move_Å": 1.0}], "film's_bonds_changed_at_the_end": {"broken": {"Si–N": 5}, "made": {"Si–N": 5}}, "lasting_change_in_the_film_eV": 0.09}}}, "doubts": ["Some of these results are doubtful; see the notes after them."], "notes_on_the_results": {"doubts": ["At the highest top in cell 1, in r²SCAN+rVV10, HSE06 and DD-PBE0, much of the spin lies in the film, away from the guest.", "At the highest top in cell 1, the program questions the state or energy in r²SCAN+rVV10, PBEsol, HSE06 and DD-PBE0 (changed_orbitals).", "The highest top in cell 1 is the highest point of a pull or a band, as no saddle converged, so it's rough.", "At the lowest site in cell 1, the guest binds to or undoes a flaw of the cell's own (N with 2 bonds, N with 4 bonds, Si with 5 bonds), which may hold some of the charge, and may be rarer in a real film.", "At the lowest site in cell 2, the guest binds to or undoes a flaw of the cell's own (Si with 5 bonds), which may hold some of the charge, and may be rarer in a real film.", "At the lowest site in cell 3, the guest binds to or undoes a flaw of the cell's own (N with 2 bonds), which may hold some of the charge, and may be rarer in a real film.", "At the lowest site in cell 4, the guest binds to or undoes a flaw of the cell's own (N with 2 bonds, N with 4 bonds), which may hold some of the charge, and may be rarer in a real film."]}, "run_times": ["further relaxations at one charge, in r²SCAN at the searches' cutoff, in our DFT code, 4 runs (113 atoms): 100 to 130 s each on one H100.", "a stretch of the search for hops, in r²SCAN at the searches' cutoff, in our DFT code, 10 runs (113 atoms): 98 to 4,224 s each on one H100.", "searches for saddles and their ends with a learned potential, and not DFT, 8 runs (113 atoms): 230 to 809 s each on one shared H100.", "saddles from proposed paths, in r²SCAN at the searches' cutoff, in our DFT code, 4 runs (113 atoms): 502 to 575 s each on one H100.", "bands that could complete a lower chain, in r²SCAN at the searches' cutoff, in our DFT code, 4 runs (113 atoms): 57 to 187 s each on one H100.", "single points in r²SCAN, with the search for lower states, in our DFT code, 15 runs (112 to 113 atoms): 31 to 1,058 s each on 8 vCPUs (AMD EPYC, AMD EPYC 9755, Intel Xeon, Intel Xeon 6975P-C).", "single points in r²SCAN, then r²SCAN+rVV10, then PBEsol, with the search for lower states, in our DFT code, 10 runs (113 atoms): 124 to 383 s each on 8 vCPUs (AMD EPYC 9755, Intel Xeon, Intel Xeon 6975P-C).", "single points in HSE06, then DD-PBE0, with the search for lower states, in our DFT code, 10 runs (113 atoms): 22 to 34 s each on one H100.", "relaxations of the film with the guest taken out, in r²SCAN at the searches' cutoff, in our DFT code, 4 runs (112 atoms): 138 to 243 s each on 4 vCPUs (AMD EPYC 9755)."]}